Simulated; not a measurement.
{"formula": "Pt2SnS6", "space_group": "C2/m", "property": "point defect", "of": {"defect": "Sb on Sn's site"}, "method": {"name": "DD-RSH-CAM supercell at one k-point, with the atoms held where r²SCAN+rVV10 left them after a search in PBEsol, and corrected for its size", "program": "VASP 6.6.1, with our DFT code for the band gap and the permittivities, and pydefect 0.10.1 for the correction", "known_error": "Seventeen donors' levels were 0.19 eV from measured ones on average, but the six deeper than 0.1 eV were 0.4 off and the worst 1.7."}, "notes": ["Charges from +1 to −1 were calculated, in a supercell of 54 atoms whose images lie 10.7 Å apart. There, at one mean-value k-point, away from Γ, VASP relaxed ten defect structures with PBEsol, and then, with r²SCAN+rVV10, the best at each charge that the defect held. A relaxation stops, often at its first step in the second functional, once it is predicted to gain under 4 meV more in the first or 8 meV in the second, and that gain is counted. One that runs out of steps may have up to 50 meV left. The size correction (after Kumagai and Oba) uses a static permittivity of 6.4 to 16.0 by axis.", "Only the nearest neighbours are listed, so longer bonds may be left out.", "The remaining notes are on the crystal's structure and ground state.", "The gap in r²SCAN+rVV10 is typically 20 to 30% too narrow, by our tests."], "caution": "Some of these results are doubtful; see the notes after them.", "values": {"host_band_gap_eV": 1.99, "stable_charges": [1, 0, -1], "transition_levels": [{"charges": "+1/0", "above_valence_band_eV": 1.51, "below_conduction_band_eV": 0.48}, {"charges": "0/-1", "above_valence_band_eV": 1.96, "below_conduction_band_eV": 0.04}]}, "structure": {"cell": {"a": 11.417, "b": 3.579, "c": 9.937, "beta": 113.78}, "sites": [["Pt", "4i", 0.3312, 0, 0.6641], ["Sn", "2a", 0, 0, 0], ["S", "4i", 0.0165, 0, 0.2647], ["S", "4i", 0.3206, 0, 0.42], ["S", "4i", 0.3257, 0, 0.9016]], "relaxed_in": "r²SCAN+rVV10", "starting_structure": "a calculated one from the Alexandria database"}, "ground_state": {"method": "r²SCAN+rVV10", "program": "our DFT code", "energy_above_hull_meV_per_atom": 0, "magnetic_order": "none"}, "notes_on_the_results": {"notes": ["VASP then ran DD-RSH-CAM on three of the defect's structures and on the perfect cell, with the atoms held. Those are the states that were stable in r²SCAN or might become so, and the hybrid hasn't tested any other charge. The valence-band top is the perfect cell's highest level, moved by r²SCAN's step from its k-point to the true top, and the gap of 2.0 eV is DD-RSH-CAM's by our DFT code. These values leave out spin–orbit coupling, which widens the ground state's gap by 0.02 eV. DD-RSH-CAM's share of exact exchange falls from 100% at short range to 10% at long range, which is the inverse of the crystal's electronic permittivity, and is half way between at 0.4 Å. Where a band edge is made of d levels whose shell isn't full, DD-RSH-CAM's gap can be far too wide: by 1 to 3 eV in the monoxides from MnO to NiO (Liu et al., 2020, J. Phys.: Condens. Matter 32, 015502). In our tests it is 0.7 eV too wide in TiO₂, whose shell is empty, and in LiCoO₂, whose cobalt has no moment, it is 6.5 eV where HSE06 gives 4.2.", "As the Fermi level rises through the gap, the defect's charge goes from +1 to 0, then −1. (+1/0) lies 1.51 eV above the valence-band top and 0.48 eV below the conduction-band bottom. (0/−1) lies 1.96 eV above the valence-band top and 0.04 eV below the conduction-band bottom.", "Counting from the valence-band top, the study from r²SCAN+rVV10's energies, in HSE06's gap of 1.9 eV, has (+1/0) at 1.38 eV; (0/−1) at 1.79 eV. That puts (+1/0) 0.55 eV and (0/−1) 0.14 eV below HSE06's conduction-band bottom.", "At a charge of +1, it has 6 S at 2.53 Å, where Sn had 6 S at 2.56 Å. At a charge of 0, with one unpaired electron and 82% of the atoms' spin on one Sb and six S, it has 6 S at 2.60 Å, where Sn had 6 S at 2.56 Å. At a charge of −1, it has 6 S at 2.65 to 2.69 Å, where Sn had 6 S at 2.56 Å.", "The level (0/−1) lies so near the conduction-band bottom that the charge −1 may not be stable."]}, "run_times": {"this_property": ["Our DFT code, r²SCAN DFPT permittivity and Born charges with their ground state (9 atoms, 120 k-points, further k-points of its own for the field's response): 32 s on 16 vCPUs (AMD EPYC).", "Our DFT code, RPA@r²SCAN dielectric matrix at one q-point with its ground state (9 atoms, 3 k-points, 775 empty bands, 150 eV screening cutoff): 12 s on 16 vCPUs (Intel Xeon).", "Our DFT code, DD-RSH-CAM single point (9 atoms, 120 k-points): 1.8 min on 16 vCPUs (Intel Xeon).", "Our DFT code, DD-RSH-CAM's screened stand-in single point with band energies (9 atoms, 120 k-points, bands at 9 k-points): 3.4 min on 16 vCPUs (Intel Xeon).", "Our DFT code, r²SCAN single point, 2 runs (9 atoms): 9 s (54 k-points) and 17 s (240 k-points) on 4 vCPUs (AMD EPYC).", "Our DFT code, r²SCAN single point with band energies, 4 runs (9 atoms, 54 k-points): from 10 s (bands at 15 k-points) to 17 s (bands at 103 k-points) on 4 vCPUs (AMD EPYC), summing to 50 s.", "Our DFT code, HSE06 single point with band energies (9 atoms, 120 k-points, bands at 8 k-points): 2.9 min on 16 vCPUs (Intel Xeon).", "Our DFT code, r²SCAN single point with band energies (9 atoms, 135 k-points, bands at 4 k-points): 14 s on 4 vCPUs (Intel Xeon).", "Our DFT code, r²SCAN DFPT Γ-point phonons, permittivity and Born charges with their ground state (9 atoms, 120 k-points, further k-points of its own for the field's response): 1.8 min on 16 vCPUs (Intel Xeon).", "pydefect, finite-size charge corrections, 17 runs: 2 to 4 s each on 4 vCPUs (Intel Xeon), summing to 53 s.", "Its runs, timed or not, include those on the perfect crystal, and the semilocal search for the defect's structures."]}}